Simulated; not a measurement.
{"material": "amorphous SiO₂/largely crystalline HfO₂ with an oxide layer of 50% Dy and 50% Pa", "family": "dipole layers between amorphous silica and largely crystalline hafnia", "design": {"dopant": "Dy", "codopant": "Pa", "share": 50}, "added_cations_1e14_per_cm2": {"Dy": 3.63, "Pa": 3.63}, "method": "Learned potentials made this structure. NEP89 quenched the two films, and PET-MAD relaxed them, and then, with every mass set to 25 u, melted the middle of the stack at 5000 K, held it at 3200 K for 4.5 ps, cooled it to 1400 K in 9 ps and then to 100 K, and relaxed it. r²SCAN in our DFT code at 500 eV (PAW, Γ point, dipole correction) then relaxed it for up to 12 steps, towards 0.12 eV/Å. Atoms tagged 0 stayed where the potentials put them, and those tagged 2 moved as one body. The undoped stacks' and crystalline oxides' values were calculated beforehand in our DFT code, with the same PAW files. A threshold shift is the vacuum step of a blank, which is the same stack with a layer of HfO₂, less this stack's. The learned potential is poor for open 4f shells, so it melted Y in place of Dy, and only the DFT relaxation tells the two apart. There Dy is trivalent, with its 4f electrons held in the core, so their levels are left out of the gap.", "check_against_measurements": "This method missed its check: for six elements, differences between mean shifts were 0.32 V off, where 0.25 was allowed and predicting no change gives 0.44. That supports a large change's direction, and not its size. The other quantities are unchecked. Measured with Dy alone, in other stacks: about −0.25 V from a 1 nm cap, of which an unknown share reached the interface (Van Elshocht et al., Journal of Vacuum Science and Technology B 27, 209, 2009). No measured shift was compared for Pa.", "limits": "There is no silicon channel, gate metal or fixed charge, and the layer was put at the interface by hand. The potentials have no explicit long-range electrostatics. PET-MAD's energies favour large dipoles more than r²SCAN's do, so it probably exaggerates differences between layers. The slab's free faces can set its gap. The melt's height is fixed by an assumed volume for each oxide, which the added thickness mostly repeats.", "note": "This is one small glass. Its step scatters from glass to glass by 0.6 to 1.2 V, depending on the layer, so only the mean of many is a prediction. A state's shares are as our DFT code divides it among the atoms, and another division would give other shares.", "caution": "Some of these results are doubtful; see the notes after them.", "zero_of_the_shifts": "The blank only adds HfO₂ to HfO₂, which should shift nothing, yet its vacuum step lies 0.26 ± 0.05 V from that of the stack with no layer, for an unknown cause. So the zero of these shifts is unsure by about that much, and those from the blank were mostly more negative than the measured ones. This layer's mean shift is negative from the blank and positive from the stack with no layer, so the calculation doesn't show which way it moves a threshold.", "threshold_shift_of_all_cells_V": {"mean": -0.192, "standard_error": 0.068, "cells": 128, "mean_from_the_stack_with_no_layer": 0.073}, "r2SCAN": {"vacuum_step_hafnia_less_silica_eV": -2.067, "slab_gap_eV": 2.777, "highest_filled_state_shares": {"Si": 0.04, "O": 0.95, "Hf": 0.0, "Pa": 0.0, "Dy": 0.01}, "lowest_empty_state_shares": {"Si": 0.0, "O": 0.13, "Hf": 0.01, "Pa": 0.86, "Dy": 0.0}, "threshold_shift_V": 0.135, "largest_force_left_eV_per_angstrom": 1.458, "dopants": {"Dy": {"effective_coordination_number": 4.73, "oxygen_bond_angstrom": 2.229, "share_of_its_oxygens_on_Si": 0.53, "share_of_its_oxygens_on_Hf": 0.4}, "Pa": {"effective_coordination_number": 4.84, "oxygen_bond_angstrom": 2.14, "share_of_its_oxygens_on_Si": 0.33, "share_of_its_oxygens_on_Hf": 0.5}}, "Si_O_Si_bridges": 41, "oxygens_on_one_Si": 14, "O_O_bonds": 0}, "structure_from_the_learned_potentials": {"cell_angstrom": [10.5, 10.5, 29.0], "elements": "Si O O O O Si Si O O O Si O Si O O Si Si O Si Si O O O O O O O Si O O Si O O O O O O O Si O Si Si O O Si O Si O O O O Si O O O O Si O O O Si O O Si O O Si O O Si Si Si O Hf Hf O O O O O O O O Hf O Hf O O O O O Hf O Hf O Hf O O O O O Hf Hf O O Hf Hf O O O O O Hf Hf O O O O Hf Hf O O O O Hf Hf O O O O Hf Hf O O Hf Hf O Hf Hf O O O Hf O Pa O O O O Dy O Dy O O O Pa Dy Pa Pa O O O Dy O O O O O", "tags": "000001011011011100101010101100101100001101100101011011011110000110100100221222121111112221212121122121112212111222111122122112111222222112212211111111111111111111111111", "positions_angstrom": [[2.89, 8.423, 5.608], [7.888, 6.806, 5.957], [8.286, 2.009, 6.935], [9.665, 8.575, 5.46], [4.387, 8.602, 5.033], [7.395, 9.102, 12.914], [6.776, 9.222, 8.49], [4.148, 3.324, 9.726], [5.459, 0.351, 16.145], [8.072, 8.752, 7.626], [3.663, 0.299, 12.312], [8.59, 4.243, 10.539], [1.938, 3.24, 6.676], [7.054, 10.355, 9.589], [8.148, 6.787, 10.34], [9.02, 5.558, 9.761], [1.843, 8.073, 8.15], [3.144, 2.26, 6.196], [1.57, 8.822, 11.031], [1.388, 6.0, 6.15], [6.283, 2.086, 10.432], [4.971, 0.527, 5.443], [4.805, 0.098, 11.15], [1.742, 9.541, 5.251], [0.028, 8.888, 18.345], [8.966, 5.626, 8.145], [0.072, 5.904, 10.074], [5.458, 7.609, 14.979], [0.643, 9.047, 7.608], [0.4, 2.81, 6.371], [9.722, 1.855, 15.758], [2.182, 4.626, 5.913], [5.698, 5.897, 11.165], [5.851, 6.092, 14.644], [7.006, 9.18, 5.198], [5.868, 2.868, 5.888], [1.496, 6.551, 7.682], [10.315, 5.756, 5.853], [0.322, 1.122, 10.049], [6.126, 7.964, 9.334], [8.16, 8.385, 6.032], [6.349, 0.513, 10.904], [9.846, 1.738, 11.149], [10.125, 0.452, 5.981], [8.85, 5.644, 6.521], [5.734, 8.051, 16.534], [0.329, 9.528, 6.071], [1.76, 1.964, 10.184], [4.987, 1.571, 7.947], [8.884, 8.726, 13.437], [2.246, 8.216, 9.682], [9.874, 1.693, 6.952], [4.348, 10.402, 13.734], [7.211, 0.123, 12.273], [2.157, 7.042, 5.173], [6.664, 8.153, 11.886], [6.597, 7.112, 10.635], [2.207, 4.668, 10.779], [1.214, 7.352, 11.836], [5.635, 9.435, 7.363], [4.702, 1.822, 6.354], [6.578, 3.609, 8.249], [3.113, 8.473, 7.226], [1.0, 5.699, 11.364], [0.061, 1.503, 17.149], [1.97, 3.516, 8.26], [2.499, 3.369, 9.78], [10.328, 1.296, 8.437], [8.047, 4.34, 6.057], [5.504, 2.666, 9.09], [7.188, 3.207, 6.779], [5.518, 9.542, 5.75], [3.561, 2.252, 22.139], [0.06, 0.782, 23.532], [5.349, 7.609, 18.601], [7.056, 2.252, 22.144], [5.306, 4.739, 23.909], [5.312, 7.181, 23.96], [3.564, 8.94, 18.12], [5.312, 9.989, 23.905], [7.081, 1.222, 18.12], [2.165, 3.183, 16.249], [8.798, 8.89, 20.313], [3.513, 10.307, 19.698], [3.59, 1.218, 18.046], [1.782, 2.473, 18.176], [0.058, 4.78, 21.952], [0.055, 7.503, 22.147], [0.066, 10.031, 21.948], [8.716, 8.281, 16.466], [1.813, 9.986, 23.903], [8.811, 7.633, 18.632], [3.558, 4.781, 21.954], [3.575, 5.042, 19.851], [0.059, 2.255, 22.146], [7.083, 5.085, 19.867], [8.978, 0.907, 19.744], [3.559, 7.501, 22.149], [8.807, 4.74, 23.908], [8.794, 3.637, 20.294], [7.063, 7.499, 22.141], [3.503, 4.64, 16.264], [0.096, 5.036, 19.847], [5.308, 6.194, 20.123], [1.813, 1.928, 23.956], [3.562, 0.782, 23.53], [5.301, 2.489, 18.366], [8.805, 7.184, 23.967], [1.928, 6.047, 16.349], [7.16, 3.776, 18.337], [5.302, 3.635, 16.547], [3.565, 10.026, 21.949], [7.059, 6.033, 23.536], [8.807, 3.37, 22.434], [5.297, 3.63, 20.161], [3.148, 1.805, 12.506], [10.328, 6.348, 18.081], [1.851, 6.2, 19.719], [7.058, 0.784, 23.535], [8.808, 8.619, 22.432], [5.244, 8.918, 20.219], [1.806, 4.736, 23.908], [8.813, 9.992, 23.9], [7.086, 6.49, 18.299], [8.807, 2.542, 18.483], [1.808, 8.617, 22.432], [7.09, 9.072, 18.419], [5.289, 0.947, 19.919], [7.155, 3.805, 13.618], [5.307, 1.933, 23.962], [5.308, 3.372, 22.434], [5.312, 8.618, 22.433], [1.803, 7.178, 23.962], [7.059, 10.029, 21.951], [0.054, 6.032, 23.537], [7.061, 10.451, 19.875], [1.839, 3.682, 20.287], [1.81, 3.37, 22.432], [3.556, 6.031, 23.539], [0.069, 3.642, 18.43], [8.807, 1.932, 23.961], [7.06, 4.777, 21.953], [0.13, 10.119, 19.892], [8.85, 6.179, 20.119], [7.254, 9.915, 16.314], [2.547, 9.622, 12.043], [3.457, 3.746, 18.314], [10.302, 2.457, 14.382], [0.564, 10.001, 10.45], [1.968, 2.82, 13.989], [1.878, 8.983, 20.305], [5.338, 4.674, 12.863], [3.578, 4.37, 14.266], [1.092, 8.518, 15.767], [0.378, 4.869, 12.621], [1.743, 7.434, 17.831], [7.243, 4.48, 15.709], [3.462, 9.984, 15.589], [10.076, 7.51, 14.837], [8.994, 5.938, 15.051], [6.5, 8.784, 14.318], [3.905, 7.965, 14.78], [9.107, 3.332, 12.368], [3.912, 6.244, 17.982], [1.615, 0.932, 19.56], [2.138, 0.769, 15.07], [8.65, 2.93, 16.395], [8.801, 0.528, 15.442]]}, "structure_after_r2SCAN": {"cell_angstrom": [10.5, 10.5, 29.0], "elements": "Si O O O O Si Si O O O Si O Si O O Si Si O Si Si O O O O O O O Si O O Si O O O O O O O Si O Si Si O O Si O Si O O O O Si O O O O Si O O O Si O O Si O O Si O O Si Si Si O Hf Hf O O O O O O O O Hf O Hf O O O O O Hf O Hf O Hf O O O O O Hf Hf O O Hf Hf O O O O O Hf Hf O O O O Hf Hf O O O O Hf Hf O O O O Hf Hf O O Hf Hf O Hf Hf O O O Hf O Pa O O O O Dy O Dy O O O Pa Dy Pa Pa O O O Dy O O O O O", "tags": "000001011011011100101010101100101100001101100101011011011110000110100100221222121111112221212121122121112212111222111122122112111222222112212211111111111111111111111111", "positions_angstrom": [[2.89, 8.423, 5.608], [7.888, 6.806, 5.957], [8.286, 2.009, 6.935], [9.665, 8.575, 5.46], [4.387, 8.602, 5.033], [7.419, 8.977, 12.637], [6.776, 9.222, 8.49], [4.122, 3.36, 9.738], [5.588, 0.799, 15.736], [8.072, 8.752, 7.626], [3.837, 0.507, 12.037], [8.971, 4.203, 10.378], [1.938, 3.24, 6.676], [7.136, 10.449, 9.45], [8.095, 6.661, 10.356], [9.15, 5.623, 9.726], [1.843, 8.073, 8.15], [3.144, 2.26, 6.196], [1.647, 8.988, 10.988], [1.388, 6.0, 6.15], [6.281, 2.178, 10.428], [4.971, 0.527, 5.443], [4.869, 0.128, 10.827], [1.742, 9.541, 5.251], [0.056, 9.254, 17.762], [8.966, 5.626, 8.145], [0.132, 6.211, 10.076], [5.244, 7.862, 14.699], [0.643, 9.047, 7.608], [0.4, 2.81, 6.371], [9.752, 2.092, 15.275], [2.182, 4.626, 5.913], [5.562, 5.755, 10.839], [5.393, 6.254, 14.87], [7.006, 9.18, 5.198], [5.868, 2.868, 5.888], [1.496, 6.551, 7.682], [10.315, 5.756, 5.853], [0.194, 1.16, 10.045], [6.142, 7.951, 9.279], [8.16, 8.385, 6.032], [6.426, 0.552, 10.762], [9.58, 1.63, 11.063], [10.125, 0.452, 5.981], [8.85, 5.644, 6.521], [5.516, 8.661, 16.13], [0.329, 9.528, 6.071], [1.552, 2.159, 10.332], [4.987, 1.571, 7.947], [8.916, 8.615, 13.081], [2.28, 8.29, 9.667], [9.874, 1.693, 6.952], [4.598, 10.746, 13.437], [7.222, 0.027, 12.088], [2.157, 7.042, 5.173], [6.572, 7.989, 11.76], [6.528, 6.971, 10.51], [2.195, 4.771, 10.769], [1.325, 7.564, 11.858], [5.635, 9.435, 7.363], [4.702, 1.822, 6.354], [6.578, 3.609, 8.249], [3.113, 8.473, 7.226], [1.055, 5.927, 11.36], [0.085, 1.815, 16.666], [1.97, 3.516, 8.26], [2.426, 3.442, 9.792], [10.328, 1.296, 8.437], [8.047, 4.34, 6.057], [5.478, 2.694, 9.044], [7.188, 3.207, 6.779], [5.518, 9.542, 5.75], [3.552, 2.692, 21.504], [0.051, 1.222, 22.897], [5.319, 8.02, 18.089], [7.047, 2.691, 21.509], [5.296, 5.179, 23.274], [5.302, 7.62, 23.325], [3.442, 9.384, 17.537], [5.303, 10.428, 23.27], [7.132, 1.646, 17.581], [2.171, 3.551, 15.637], [8.806, 9.329, 19.698], [3.466, 10.726, 19.114], [3.545, 1.584, 17.376], [1.789, 2.92, 17.594], [0.048, 5.22, 21.317], [0.046, 7.943, 21.512], [0.056, 10.471, 21.313], [8.67, 8.529, 15.932], [1.804, 10.426, 23.268], [8.81, 8.04, 18.02], [3.549, 5.22, 21.318], [3.563, 5.442, 19.219], [0.049, 2.694, 21.511], [7.051, 5.481, 19.223], [9.014, 1.346, 19.169], [3.55, 7.941, 21.514], [8.797, 5.179, 23.273], [8.75, 4.061, 19.654], [7.054, 7.939, 21.506], [3.574, 4.993, 15.553], [0.067, 5.451, 19.202], [5.277, 6.581, 19.562], [1.804, 2.367, 23.32], [3.552, 1.221, 22.895], [5.294, 2.821, 17.728], [8.795, 7.624, 23.332], [1.887, 6.294, 15.732], [7.135, 4.219, 17.629], [5.185, 3.681, 15.88], [3.556, 10.466, 21.314], [7.05, 6.473, 22.901], [8.798, 3.809, 21.799], [5.307, 4.029, 19.526], [3.473, 2.077, 12.106], [10.306, 6.734, 17.402], [1.804, 6.586, 19.086], [7.048, 1.224, 22.9], [8.799, 9.059, 21.797], [5.215, 9.337, 19.633], [1.797, 5.176, 23.273], [8.803, 10.432, 23.265], [7.028, 6.938, 17.743], [8.791, 2.958, 17.887], [1.799, 9.057, 21.797], [7.127, 9.487, 17.855], [5.258, 1.323, 19.275], [6.943, 3.817, 13.137], [5.297, 2.372, 23.327], [5.298, 3.811, 21.799], [5.302, 9.057, 21.798], [1.793, 7.618, 23.326], [7.05, 10.469, 21.316], [0.045, 6.472, 22.902], [7.1, 10.888, 19.27], [1.837, 4.081, 19.634], [1.8, 3.809, 21.797], [3.546, 6.471, 22.904], [0.057, 4.06, 17.788], [8.797, 2.372, 23.326], [7.051, 5.217, 21.318], [0.131, 10.544, 19.256], [8.843, 6.58, 19.48], [7.306, 10.154, 15.754], [2.651, 9.903, 11.87], [3.484, 4.16, 17.673], [10.36, 2.629, 13.894], [0.568, 10.08, 10.43], [1.966, 3.07, 13.472], [1.864, 9.394, 19.697], [5.062, 4.04, 12.044], [3.593, 4.543, 13.605], [0.954, 8.645, 15.262], [0.441, 5.197, 12.66], [1.745, 7.774, 17.202], [7.028, 4.639, 15.163], [3.65, 10.451, 15.286], [10.191, 7.339, 14.415], [8.712, 6.052, 14.548], [6.506, 8.784, 14.01], [3.761, 8.39, 14.376], [8.961, 3.312, 12.225], [3.855, 6.695, 17.427], [1.645, 1.36, 18.988], [2.254, 1.069, 14.529], [8.682, 3.224, 15.791], [8.835, 0.791, 14.95]]}, "notes_on_the_results": {"known_limit": "Where our DFT code holds a lanthanide's 4f shell in the core, it uses pslibrary's PAW files with an added f projector. That projector was set by agreement with VASP, so a repeat in VASP isn't wholly independent. "}, "run_times": ["melt and quench of 2 cells with the learned potential PET-MAD, 64 runs (168 atoms): 2,068 to 5,717 s each on 4 vCPUs (AMD EPYC, Intel Xeon).", "r²SCAN relaxation in our DFT code, 128 runs (168 atoms): 324 to 1,745 s each on 16 vCPUs (AMD EPYC, Intel Xeon).", "HSE06 single point in our DFT code, 4 runs (168 atoms): 558 to 1,203 s each on 16 vCPUs (AMD EPYC, Intel Xeon)."]}